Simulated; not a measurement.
{"formula": "La2O2S", "space_group": "P-3m1", "property": "relaxed structure and ground state", "method": {"name": "PBEsol", "program": "VASP 6.6.1", "in_general": "The crystal is relaxed with density functional theory in VASP, a plane-wave PAW code, using PBEsol, a GGA functional, with spin. DFT starts from a learned potential's guess (PET-MAD or PET-OMat) where that lies near the starting structure, and from the starting structure too where the guess goes far. A few collinear magnetic orders are tried wherever a moment survives, and the relaxation keeps the starting symmetry unless such an order lowers it. All this is at 0 K, for perfectly ordered crystals, without zero-point energy, spin–orbit coupling, a Hubbard U or long-range dispersion forces. VASP gives the energies, forces and stresses, and our own optimiser moves the atoms and the cell, with the stress corrected for the finite cutoff."}, "structure": {"cell": {"a": 4.016, "c": 6.87}, "sites": [["La", "2d", "1/3", "2/3", 0.2798], ["O", "2d", "1/3", "2/3", 0.6284], ["S", "1a", 0, 0, 0]], "relaxed_in": "PBEsol", "starting_structure": "a measured one from the Crystallography Open Database", "before_relaxation": {"space_group": "P-3m1", "cell": {"a": 4.049, "c": 6.939}, "sites": [["La", "2d", "1/3", "2/3", 0.2793], ["O", "2d", "1/3", "2/3", 0.6287], ["S", "1a", 0, 0, 0]]}}, "values": {"volume_Å3_per_atom": 19.19, "density_g_per_cm3": 5.92, "formation_energy_eV_per_atom": -3.218, "band_gap_eV": 2.96, "least_direct_gap_eV": 3.14, "magnetic_order": "none"}, "measured": ["Measured at an unlisted temperature: a = 4.049 Å and c = 6.939 Å (Morosin, Acta Crystallographica B 29, 2647, 1973; COD 2106402). The relaxed volume is 2.6% smaller. In the measured cell, the relaxed fractional coordinates put every atom within 0.01 Å of its measured place."], "notes_on_the_results": {"notes": ["Relaxed La₂O₂S: space group P-3m1, 5 atoms in the primitive cell, 19.19 Å³ per atom, 5.92 g/cm³", "Neighbours: La has 4 O (1 at 2.39 and 3 at 2.40 Å) and 3 S at 3.01 Å. O has 4 La (1 at 2.39 and 3 at 2.40 Å). S has 6 La at 3.01 Å. The shortest La–La distance is 3.81 Å.", "Formation energy: −3.218 eV per atom, from double hcp La (space group P6_3/mmc), O₂ molecules and orthorhombic S₈ (space group Fddd).", "Magnetism: no moments survive from a start with parallel spins.", "Band gap (PBEsol): 2.96 eV, indirect, from A to K. The least direct gap is 3.14 eV, at Γ."]}, "run_times": {"this_calculation": ["VASP, PBEsol single point, 2 runs (5 atoms): 14 s (243 k-points) and 18 s (75 k-points, spin-polarised, light settings) on 16 vCPUs (Intel Xeon).", "The learned potential PET-OMat, finite-difference Hessian to precondition DFT's relaxation (5 atoms): 10 s on 4 vCPUs (AMD EPYC).", "VASP, PBEsol relaxation (5 atoms, 75 k-points, 3 steps): 26 s on 16 vCPUs (Intel Xeon).", "VASP, PBEsol single point with band energies (5 atoms, 144 k-points, bands at 111 k-points): 58 s on 16 vCPUs (AMD EPYC).", "Together these used 32 vCPU-minutes."]}}